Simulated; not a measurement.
{"formula": "Ti7WN8", "space_group": "Fm-3m", "property": "a calculation that gave no result", "of": {"calculation": "a search for hops in a learned potential", "settings": {"ion": "N", "by": "interstitial"}}, "method": {"name": "a search for hops in a learned potential, for the crystal as relaxed in r²SCAN", "program": "UPET 0.3.1, and the DFT code"}, "structure": {"cell": {"a": 8.484}, "sites": [["Ti", "4a", 0, 0, 0], ["Ti", "24d", 0, 0.25, 0.25], ["W", "4b", 0.5, 0.5, 0.5], ["N", "8c", 0.25, 0.25, 0.25], ["N", "24e", 0.247, 0, 0]], "relaxed_in": "r²SCAN", "starting_structure": "an ordered model of a disordered alloy, made by putting other elements into a structure from the Materials Project or the Crystallography Open Database and relaxing it with the learned potential PET-OMat"}, "ground_state": {"method": "r²SCAN", "program": "dft", "energy_above_hull_meV_per_atom": 53, "magnetic_order": "none"}, "notes_on_the_results": {"notes": ["No barrier is given for interstitial N, since the search in the learned potential failed to reach the saddle of a hop that may decide the barrier, and a second search, in PET-OMat, gave no sound path either. So DFT had no sound path to calculate. The search ran in the learned potential PET-MAD, in a supercell of 64 atoms that repeats every 8.5 Å, with the crystal's lattice held. The interstitial and its saddles were then relaxed again in a cell of 256 atoms (14.7 Å), whose energies are given. In PET-MAD the perfect supercell is slightly unstable: relaxed from small random shifts, its atoms end up to 0.12 Å from their sites, and its energy falls by 6.9 meV per atom, or 0.44 eV in all. The hops are those of the distorted supercell, with one of each kind standing for the rest. The interstitial can rest in several forms. Form A is at (0.04, 0.04, 0.30), with 2 Ti at 1.97 Å, 1 W at 1.98 Å and 1 N at 1.34 Å. Form B, which is as low, is at (0.00, 0.30, 0.44), with 4 Ti at 1.88 to 2.19 Å and 1 N at 1.32 Å. Form C, which is 0.43 eV higher, is at (0.19, 0.19, 0.25), with 4 Ti at 1.91 to 2.12 Å and 1 N at 1.35 Å. Energies are counted from the interstitial's lowest form. The interstitial's lowest hops are one from form A to form B, of 0.70 Å, with its saddle at 0.21 eV; one from form A to form A, of 0.70 Å, at 0.59 eV (0.42 in the smaller cell); one from form A to form B, of 3.11 Å, at 1.40 eV (0.96 in the smaller cell); one from form A to form B, of 2.47 Å, at 1.87 eV (1.11 in the smaller cell). Of 38 candidate hops, 4 were followed to a saddle. As the potential relaxes them, without DFT, the hops that it followed to a saddle cross the crystal in all three directions at 1.87 eV, which is at best an upper limit. That figure doesn't count as a value. As the potential relaxes it, a form of the interstitial has equivalent places 0.7 Å apart, which the search counts as one. No saddle was sought for the step between them, so if the path needs that step, the barrier may be higher. Halfway along, and roughly relaxed by the potential in the smaller cell, one hop whose saddle wasn't reached lies at 0.20 eV. The search broke down there, so that is no result. Its band had its highest image at 5.95 eV when given up, which is no result either. The search was then repeated with PET-OMat as the potential. Halfway along, and roughly relaxed by the potential in the smaller cell, one hop whose saddle wasn't reached lies at 0.62 eV. The search broke down there, so that is no result. Its band had its highest image at 40.19 eV when given up, which is no result either. Every barrier, place, length and energy here, but the perfect crystal's, comes from structures that the learned potential relaxed and DFT didn't. Fixed settings of the search for hops, unless a run says otherwise: BFGS relaxes the defect's forms to 0.015 eV/Å or for 150 steps, whichever comes first. A band starts with 5 to 9 images between its ends, and has springs of 1 eV/Å² and the improved tangent. FIRE moves it to 0.3 eV/Å or for 25 steps, and then, with its top image climbing and looser limits for the others, to 0.04 eV/Å or for 80 steps. A band that passes a resting place is split there. A top image that hasn't settled is then moved on its own, by BFGS. A hop is given up if its ends relax to other places, if over 0.12 eV/Å is left on its top image, or if an atom jumps over 2.2 Å between images. In a larger cell BFGS relaxes each form and saddle to 0.01 eV/Å or for 110 steps, with a saddle kept from moving along its band. Any band still running 120 minutes into the search is stopped, and so is any relaxation at 180 minutes. Within one search, any second potential only recalculates the energies, with no atom moved, and its figures aren't given here."]}, "run_times": {"this_calculation": ["The learned potential PET-MAD, relaxations and nudged elastic bands for an interstitial's hops (65 atoms, at least 4 paths, minima and saddles relaxed again with 257 atoms): 66 min on 16 vCPUs (Intel Xeon).", "The learned potential PET-OMat, relaxations and nudged elastic bands for an interstitial's hops (65 atoms, at least 7 paths, minima and saddles relaxed again with 257 atoms): 27 min on 16 vCPUs (AMD EPYC).", "Together these used 25 vCPU-hours."]}}